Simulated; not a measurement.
{"material": "amorphous Ti₈₈Zr₁₂ oxide", "nominal_atomic_percent": {"O": 66.67, "Ti": 29.33, "Zr": 4.0}, "how_its_cells_were_made": "The learned potential PET-MAD-S 1.6 cooled 6 melts of about 99 atoms (starting temperature 2800 to 3000 K) at 62 to 67 K/ps, with its pressure corrected to DFT's, to 45% of their starting temperature, and then to 300 K in a few ps. VASP, in r²SCAN+rVV10 without spin, then relaxed each glass's atoms and volume at 0 K. Springs kept the hot anions from pairing. So fast a quench leaves more disorder than a real glass has, and the composition may really crystallise or unmix.", "cell": "Number 1 of 6. One cell's values scatter about the glass's.", "atoms_in_the_cell": {"O": 66, "Ti": 29, "Zr": 4}, "structure": {"method": "A learned potential's quench, last relaxed in r²SCAN+rVV10 by our DFT code.", "cubic_cell_side_angstrom": 10.375, "positions_angstrom": {"O": [[5.45, 0.24, 7.34], [4.71, 1.79, 4.07], [3.73, 3.35, 5.72], [2.82, 6.24, 6.8], [2.53, 2.84, 3.09], [2.0, 0.48, 3.95], [8.46, 0.59, 9.77], [7.55, 7.6, 1.06], [6.93, 0.2, 4.34], [4.66, 7.9, 6.97], [2.85, 5.29, 9.36], [1.39, 2.63, 5.34], [9.46, 9.85, 1.39], [7.41, 5.24, 0.23], [5.6, 6.15, 1.81], [5.93, 5.15, 5.88], [9.89, 5.56, 9.85], [9.34, 2.93, 6.18], [0.77, 8.52, 2.8], [5.52, 6.02, 8.75], [0.14, 0.54, 7.19], [0.7, 1.53, 1.67], [6.07, 3.0, 1.32], [0.92, 5.65, 4.93], [2.31, 8.25, 5.19], [4.3, 7.56, 10.17], [2.64, 5.34, 1.74], [3.59, 7.63, 3.21], [8.66, 5.75, 5.14], [2.68, 9.35, 1.45], [0.08, 5.81, 1.98], [5.68, 0.97, 9.85], [7.06, 2.87, 8.98], [5.64, 8.91, 2.2], [6.44, 8.77, 9.79], [3.54, 5.61, 4.61], [4.52, 9.6, 4.65], [3.38, 9.88, 9.12], [1.64, 1.78, 8.8], [9.68, 7.84, 0.28], [1.16, 3.65, 0.08], [7.53, 7.98, 6.64], [6.36, 2.49, 6.26], [7.11, 3.37, 3.88], [7.98, 0.24, 6.5], [1.55, 7.35, 10.21], [7.21, 0.62, 1.85], [3.56, 2.93, 0.44], [9.99, 3.55, 3.51], [9.77, 3.0, 8.62], [4.92, 4.22, 3.13], [1.69, 3.92, 7.45], [9.5, 0.97, 3.94], [10.03, 8.48, 5.58], [9.05, 8.65, 8.56], [5.86, 7.37, 4.56], [0.06, 6.36, 7.45], [8.18, 8.45, 3.47], [7.99, 5.25, 7.83], [1.28, 8.49, 7.73], [8.04, 5.69, 2.71], [4.21, 2.84, 8.24], [2.8, 0.65, 6.62], [4.41, 0.79, 1.81], [0.77, 10.07, 9.85], [8.72, 2.9, 0.58]], "Ti": [[7.23, 1.79, 0.34], [3.89, 5.91, 2.79], [2.32, 9.07, 3.37], [4.08, 2.62, 2.09], [0.15, 7.4, 8.89], [6.63, 4.39, 2.28], [1.97, 10.3, 8.15], [9.31, 9.52, 6.9], [0.9, 7.31, 6.11], [5.4, 0.13, 3.32], [3.04, 1.58, 5.12], [1.35, 5.37, 0.42], [8.54, 10.16, 2.9], [0.44, 2.46, 7.09], [2.3, 4.57, 5.84], [5.69, 1.86, 8.12], [9.82, 5.26, 3.75], [8.41, 4.16, 9.17], [0.84, 2.07, 3.32], [3.92, 7.33, 5.33], [6.04, 6.9, 10.34], [5.48, 3.63, 5.08], [0.96, 8.91, 0.91], [3.91, 6.7, 8.48], [6.72, 7.56, 2.95], [8.89, 6.22, 1.0], [8.29, 9.17, 10.23], [2.75, 3.37, 9.19], [7.44, 6.15, 6.34]], "Zr": [[4.62, 9.72, 0.28], [8.04, 1.97, 5.13], [6.16, 9.35, 6.08], [10.34, 1.7, 10.2]]}}, "density": {"method": "The volume that VASP's r²SCAN+rVV10 gave after the learned potential's quench.", "known_error": "It was 4% from the measured density (root mean square) in 45 oxide glasses and dense films.", "g_per_cm3": 4.18}, "thermal_conductivity": {"method": "Calculated by the harmonic theory of Allen and Feldman, in r²SCAN+rVV10 without spin, by our plane-wave PAW DFT code. That relaxed the cell's atoms again at its volume, to 0.003 eV/Å, and found its force constants by perturbation theory, at 500 eV and Γ. They were interpolated to 4×4×4 wavevectors, with the long-ranged forces of the Born charges. A mode's diffusivity sums its couplings to the others by the heat flux, and we gave that sum's delta function a Gaussian's standard deviation of 1.2 meV, which is four spacings of the lower half of the modes. The modes have Bose–Einstein statistics, and the structure is frozen at every temperature. Anharmonicity, the long free paths of sound waves, any electrons' heat and a film's interfaces are left out.", "known_error": "It usually reads low, and it failed its check on films. For about 55 bulk oxide glasses at room temperature, it gave a median 0.8 of the measured value, and 0.65 to 1.1 for eight in ten. About a quarter of those were measured as diffusivities, which we multiplied by our own heat capacities. For 19 oxide and nitride films the median was 0.8 too, but that range was 0.5 to 1.6, and it predicted the changes between one laboratory's films no better than assuming none. In–Zn and In–Ga–Zn oxides read 0.45 to 0.75, and no oxide of Hf or Zr could be checked. Other temperatures are nearly unchecked, and the cold values can be much lower still, as Si₃N₄'s was at 100 K.", "at_300_k_w_per_m_k": 1.21, "along_x_y_and_z_at_300_k_w_per_m_k": [1.2, 1.19, 1.23], "by_temperature_w_per_m_k": {"100 K": 0.525, "150 K": 0.782, "200 K": 0.972, "250 K": 1.11, "300 K": 1.21, "400 K": 1.33, "500 K": 1.4, "600 K": 1.45}}, "dielectric_response": {"method": "Perturbation theory in r²SCAN+rVV10 by our DFT code, on a shifted 2×2×2 mesh, with the ions' part from the harmonic modes at Γ. One soft mode can dominate that part in a cell.", "known_error": "These weren't themselves checked against measurements. In 356 oxide cells both constants were a median 2% above those of a method in VASP, whose static constant erred by about 25% against measured oxides. That one was 1.6 to 1.8 times too high for five of nine films with much La or Zr, and only 0.4 to 0.6 of the four highest measured constants, those of Nb₂O₅, SrTa₂O₆, LaLuO₃ and a bismuth borate.", "electronic_dielectric_constant": 5.54, "static_dielectric_constant": 30.9, "mean_born_charges_e": {"O": -2.64, "Ti": 5.22, "Zr": 5.72}}, "run_times": ["r²SCAN+rVV10 relaxation, perturbation theory with a field and Allen–Feldman sums in our DFT code (99 atoms): 517 s on 16 vCPUs (AMD EPYC)."]}